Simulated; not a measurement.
{"formula": "CdCr2Se4", "space_group": "Fd-3m", "property": "the electronic and static permittivities, Born charges and optical vibrations at Γ", "method": {"name": "the dielectric response, starting from the crystal as relaxed in PBE0", "program": "our DFT code", "run_in": "PBE0", "as_run": ["Our DFT code calculated the response to a field and the vibrations at Γ by perturbation theory in PBE0, for the relaxed crystal, in its magnetic order. The force constants come from a coarser k-mesh than usual, on which soft polar vibrations come out too soft."], "by_quantity": ["birefringence: PBE0, of the electrons alone, at long wavelengths; in size", "refractive index: PBE0, of the electrons alone, at long wavelengths"], "in_general": "Perturbation theory gives the electronic permittivity and, except in most magnets, the Born charges. Where it can't take the ground state's functional, another stands in. Harmonic vibrations give the ions' part. Against measurements, r²SCAN's electronic permittivity was typically 5% off (HSE06's 2%), at worst 31% high or 66% low, and the top frequency 3%. Across 120 crystals, r²SCAN's static permittivity was typically 4% off below 20, and 21% above. Our DFT code gives the electrons' response and force constants. A repeat uses VASP. Our own scripts take slopes where runs give only forces or Berry phases, impose symmetry and sum rules, find the modes, and apply Gonze and Lee's formulas."}, "notes": ["Our DFT code calculated the response to a field and the vibrations at Γ by perturbation theory in PBE0, for the relaxed crystal, in its magnetic order. The force constants come from a coarser k-mesh than usual, on which soft polar vibrations come out too soft."], "structure": {"origin_choice": 2, "cell": {"a": 10.805}, "sites": [["Cd", "8a", 0.125, 0.125, 0.125], ["Cr", "16d", 0.5, 0.5, 0.5], ["Se", "32e", 0.2648, 0.2648, 0.2648]], "relaxed_in": "PBE0", "starting_structure": "a measured one from the Crystallography Open Database"}, "values": {"electronic_permittivity": 8.53, "static_permittivity": 11.0, "refractive_index": 2.921, "birefringence": 0, "lowest_optical_vibration_at_Γ_in_cm⁻¹": 82, "highest_vibration_at_Γ_without_the_longitudinal_shift_in_cm⁻¹": 297, "highest_vibration_at_Γ_with_the_longitudinal_shift_in_cm⁻¹": 298}, "notes_on_the_results": {"notes": ["Electronic permittivity ε∞, with the ions held: 8.53. Well below the gap and above the vibrations, the mean gives a refractive index of 2.921.", "Born charges in e, as means over directions: Cd +2.35, Cr +2.04 (principal values +1.24, +1.24 and +3.64), Se −1.61.", "Static permittivity, with the ions free and the cell held: 11.0. Of the 2.45 that the ions add to the mean, 1.38 comes from the vibration at 267 cm⁻¹ (kinetic energy 77% Cr and 23% Se), 0.69 from that at 82 cm⁻¹ (50% Cd, 38% Se and 12% Cr) and 0.28 from that at 185 cm⁻¹ (56% Se, 29% Cd and 15% Cr). The polar vibrations' mean frequency, weighted by what each adds and taken over inverse squares, is 136 cm⁻¹.", "Optical vibrations at Γ, without the longitudinal shift, in cm⁻¹: 82* (×3), 85 (×3), 91 (×3), 142 (×3), 146 (×2), 154 (×2), 167 (×3), 185* (×3), 213 (×3), 213, 232, 236 (×2), 247 (×3), 267* (×3), 293* (×3), 297. Those marked * are infrared-active. The lowest one's kinetic energy is 50% Cd, 38% Se and 12% Cr, and the highest one's 92% Cr. With the field that a long polar wave brings, the highest frequency in any direction is 298 cm⁻¹, and that vibration's kinetic energy is 69% Cr and 30% Se."]}, "run_times": {"this_calculation": ["Our DFT code, PBE0 DFPT Γ-point phonons with their ground state (14 atoms, 16 k-points, spin-polarised): 18 min on 32 vCPUs (Intel Xeon).", "Our DFT code, PBE0 single point (14 atoms, 3×3×3 k-mesh, spin-polarised): 2.2 min on 16 vCPUs (AMD EPYC).", "Our DFT code, PBE0 DFPT permittivity and Born charges with their ground state, 2 runs (14 atoms, spin-polarised): 3.5 min (3×3×3 k-mesh) and 7.5 min (5×5×5 k-mesh) on 32 vCPUs.", "Together these used 16 vCPU-hours."]}}